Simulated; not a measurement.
{"formula": "Y6SnGe2S3", "space_group": "C2/m", "property": "optical response and colour of a metal", "method": {"name": "r²SCAN", "program": "dft", "known_error": "In our tests on 21 metals, its reflectance near 633 nm missed the measured one by 4 percentage points in the median, but by 19 to 28 in copper, TiN and AuAl₂, and in an earlier test by 38 in VN."}, "notes": ["The spectrum is that of independent particles, without local fields or spin–orbit coupling. The free electrons' damping isn't calculated, but taken as 0.1 eV. The transitions between bands are smeared by 0.1 eV, and their lifetimes, which would smooth peaks and dips, are left out.", "A reflectance is a flat surface's at normal incidence, and the colour is that of its mirror reflection in daylight. They and ε are means over polarisations. The film is free-standing and has that mean ε, and the sunlight is AM1.5G. The sphere is far smaller than the wavelength, and a value for a range is a mean over photon energy.", "The lowest plasmon is taken as the first energy at which ε₁ rises through zero with an ε₂ under 2, or under 5 if that zero is sharp. The strongest peak of energy loss can lie far higher. Over 8 eV ε₁ often grazes zero, so the plasmon can be many eV wide, and another zero could have counted. Its energy hasn't been tested against measurement."], "structure": {"cell": {"a": 17.897, "b": 4.07, "c": 8.245, "beta": 103.36}, "sites": [["Y", "4i", 0.1694, 0, 0.5806], ["Y", "4i", 0.1714, 0, 0.0911], ["Y", "4i", 0.501, 0, 0.2648], ["Sn", "2a", 0, 0, 0], ["Ge", "4i", 0.3337, 0, 0.6662], ["S", "2c", 0, 0, 0.5], ["S", "4i", 0.333, 0, 0.168]], "relaxed_in": "r²SCAN", "starting_structure": "a calculated one from the Alexandria database"}, "values": {"unscreened_plasma_energy_of_free_electrons_eV": 2.27, "least_unscreened_plasma_energy_over_polarisations_eV": 2.0, "polarisation_of_plasmon_and_onset": "in the direction in which the crystal conducts best", "lowest_plasmon_eV": 15.85, "interband_onset_eV": null, "reflectance_percent": {"450 nm": 34, "550 nm": 37, "633 nm": 35, "650 nm": 36}, "permittivity_at_633_nm": {"ε1": 5.1, "ε2": 9.7}, "interband_ε2": {"0.5 eV": 25, "0.75 eV": 14, "1 eV": 13, "1.25 eV": 14, "1.5 eV": 12, "2 eV": 9.6, "3 eV": 8.4, "5 eV": 6.8}, "colour_CIELAB": {"L*": 67, "a*": -2, "b*": 2, "C*": 3}, "sunlight_absorbed_by_an_opaque_piece_percent": 60, "daylight_through_a_10_nm_film_percent": 40, "width_of_hyperbolic_range_eV": 0.0, "absorption_of_a_small_sphere_in_water_um2_per_um3": {"400 to 700 nm": 17, "700 to 1350 nm": 8.1}, "mean_interband_ε2_from_800_to_2500_nm": 15}, "ground_state": {"method": "r²SCAN", "program": "dft", "energy_above_hull_meV_per_atom": 72, "magnetic_order": "none"}, "notes_on_the_results": {"notes": ["The free electrons' plasma energy is 2.27 eV (2.5 at 36° from a, 2.2 along b and 2.0 at 23° from c). The plasmon is given for light polarised in the direction in which the crystal conducts best. That polarisation's ε₁ first rises through zero at 0.80 eV, but with an ε₂ of 17 that is too damped to count as a plasmon. The lowest zero that is sharp, or has little loss, is the plasmon at 15.85 eV.", "For light polarised in the direction in which the crystal conducts best, the ε₂ of the transitions between bands is already over 1 at 0.3 eV, the lowest energy that is looked at, so no onset is given. A clear window, in which it stays under 1 just above the plasmon, is looked for only where the plasmon lies under 5 eV.", "At 633 nm, by axis, ε is 3.8 + 8.6i along b, 4.0 + 7.4i at 51° from a and 7.4 + 13i at 38° from c. Depending on the polarisation, the reflectance runs from 31 to 41%, a contrast of 10 points.", "The absorption of a small sphere of it in water has no strong, clear peak between 0.5 and 5 eV, but rises to 48 μm² per μm³ by 5 eV. The sphere's plasmon needs ε₁ near −3.5 and a small ε₂.", "From 6.06 eV to 7.25 eV, ε₁ is negative for one polarisation and positive for another, and that is the widest of several such stretches. But to count as hyperbolic it has to be larger in size than ε₂ in both, and no such range is 0.05 eV wide. Within that stretch it comes nearest at 7.00 eV, where ε is −1.3 + 6.0i at 51° from a and 1.4 + 6.6i at 37° from c."]}, "run_times": {"this_property": ["r²SCAN single point with independent-particle optics (12 atoms, 240 k-points, 120-point k-mesh for the optics, 176 bands, k·p interpolation between the k-points): 58 s on 16 vCPUs (AMD EPYC)."]}}